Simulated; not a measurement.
{"formula": "Sb17S27", "space_group": "P1", "property": "Mössbauer parameters", "of": {"nucleus": "121Sb"}, "method": {"name": "r²SCAN+rVV10", "program": "dft", "known_error": "In our tests its isomer shifts missed 16 measured ones by 0.5 mm/s on average, and its quadrupole couplings missed 83 measured ones of various elements, three of them Sb's, by 10% in the median."}, "notes": ["The parameters are for atoms at rest. Velocities are for the γ ray of 37.13 keV. The coupling is eQVzz, for the ground level's tabulated quadrupole moment Q of −543 mb (Stone, IAEA, INDC(NDS)-0833, 2021). A site's number counts its element's sites in the structure's order.", "The isomer shift is against InSb, from the density at the nucleus by a straight line that is fitted to the measured shifts of 16 sites. In our tests that line put InSb itself at +0.47 mm/s, and not at zero. How well it ranks similar crystals hasn't been tested.", "Spin–orbit coupling is left out, which can move the gradients at and beside Sb. In our tests it moved some heavy elements' by next to nothing, and Bi's in Bi₂Se₃ by over half.", "Where the asymmetry is near 1, the signs and Vzz's axis say little."], "structure": {"cell": {"a": 8.714, "b": 8.758, "c": 15.142, "alpha": 95.18, "beta": 102.33, "gamma": 96.33}, "sites": [["Sb", "1a", 0, 0, 0], ["Sb", "1a", 0.0079, 0.8256, 0.2786], ["Sb", "1a", 0.0181, 0.427, 0.1548], ["Sb", "1a", -0.0015, 0.566, 0.8655], ["Sb", "1a", 0.1026, 0.2804, 0.457], ["Sb", "1a", 0.2886, 0.5041, 0.6746], ["Sb", "1a", 0.3349, 0.7787, 0.1333], ["Sb", "1a", 0.3477, 0.1985, 0.2673], ["Sb", "1a", 0.331, 0.9331, 0.8606], ["Sb", "1a", 0.3481, 0.353, 0.0025], ["Sb", "1a", 0.4169, 0.6331, 0.4536], ["Sb", "1a", 0.6112, 0.8445, 0.689], ["Sb", "1a", 0.6653, 0.1069, 0.1412], ["Sb", "1a", 0.6703, 0.6763, 0.0021], ["Sb", "1a", 0.6863, 0.2531, 0.8774], ["Sb", "1a", 0.7891, 0.9114, 0.4899], ["Sb", "1a", 0.9566, 0.1824, 0.6911], ["S", "1a", 0.0039, 0.5489, 0.3048], ["S", "1a", 0.0115, 0.3081, 0.9272], ["S", "1a", 0.0347, 0.9091, 0.8431], ["S", "1a", 0.0526, 0.9258, 0.4415], ["S", "1a", 0.1369, 0.5616, 0.5277], ["S", "1a", 0.2299, 0.2186, 0.6091], ["S", "1a", 0.3063, 0.8853, 0.2945], ["S", "1a", 0.3179, 0.4695, 0.1876], ["S", "1a", 0.309, 0.8497, 0.6997], ["S", "1a", 0.3368, 0.0435, 0.0715], ["S", "1a", 0.3576, 0.619, 0.9455], ["S", "1a", 0.3692, 0.2243, 0.8411], ["S", "1a", 0.3892, 0.2961, 0.4291], ["S", "1a", 0.5079, 0.9179, 0.5329], ["S", "1a", 0.5482, 0.5579, 0.6036], ["S", "1a", 0.6369, 0.2082, 0.2934], ["S", "1a", 0.6389, 0.8239, 0.1736], ["S", "1a", 0.6488, 0.4103, 0.0675], ["S", "1a", 0.6642, 0.1723, 0.7146], ["S", "1a", 0.6759, 0.6835, 0.3907], ["S", "1a", 0.695, 0.9538, 0.9384], ["S", "1a", 0.6938, 0.5434, 0.8413], ["S", "1a", 0.8123, 0.197, 0.5274], ["S", "1a", 0.9023, 0.8563, 0.6363], ["S", "1a", 0.979, 0.1568, 0.2011], ["S", "1a", 0.9928, 0.7371, 0.0618], ["S", "1a", 0.975, 0.4852, 0.7017]], "relaxed_in": "r²SCAN+rVV10", "starting_structure": "a calculated one from the Alexandria database"}, "values": {"sites": {"Sb1": {"isomer_shift_mm_per_s": -6.24, "quadrupole_coupling_mm_per_s": 4.99, "Vzz_1e21_V_per_m2": -11.4, "asymmetry": 0.15, "Vzz_axis": "at 50° to its shortest bond (to S)"}, "Sb2": {"isomer_shift_mm_per_s": -5.22, "quadrupole_coupling_mm_per_s": 8.26, "Vzz_1e21_V_per_m2": -18.8, "asymmetry": 0.57, "Vzz_axis": "at 52° to its shortest bond (to S)"}, "Sb3": {"isomer_shift_mm_per_s": -5.1, "quadrupole_coupling_mm_per_s": 8.44, "Vzz_1e21_V_per_m2": -19.3, "asymmetry": 0.22, "Vzz_axis": "at 42° to its shortest bond (to S)"}, "Sb4": {"isomer_shift_mm_per_s": -6.13, "quadrupole_coupling_mm_per_s": 6.69, "Vzz_1e21_V_per_m2": -15.3, "asymmetry": 0.53, "Vzz_axis": "at 38° to its shortest bond (to S)"}, "Sb5": {"isomer_shift_mm_per_s": -5.61, "quadrupole_coupling_mm_per_s": 10.47, "Vzz_1e21_V_per_m2": -23.9, "asymmetry": 0.11, "Vzz_axis": "at 28° to its shortest bond (to S)"}, "Sb6": {"isomer_shift_mm_per_s": -5.62, "quadrupole_coupling_mm_per_s": 11.02, "Vzz_1e21_V_per_m2": -25.1, "asymmetry": 0.34, "Vzz_axis": "at 22° to its shortest bond (to S)"}, "Sb7": {"isomer_shift_mm_per_s": -6.45, "quadrupole_coupling_mm_per_s": 3.85, "Vzz_1e21_V_per_m2": -8.78, "asymmetry": 0.53, "Vzz_axis": "at 49° to its shortest bond (to S)"}, "Sb8": {"isomer_shift_mm_per_s": -5.51, "quadrupole_coupling_mm_per_s": -8.43, "Vzz_1e21_V_per_m2": 19.2, "asymmetry": 0.9, "Vzz_axis": "at 88° to its shortest bond (to S)"}, "Sb9": {"isomer_shift_mm_per_s": -5.34, "quadrupole_coupling_mm_per_s": 8.75, "Vzz_1e21_V_per_m2": -20.0, "asymmetry": 0.45, "Vzz_axis": "at 30° to its shortest bond (to S)"}, "Sb10": {"isomer_shift_mm_per_s": -6.59, "quadrupole_coupling_mm_per_s": 4.27, "Vzz_1e21_V_per_m2": -9.74, "asymmetry": 0.67, "Vzz_axis": "at 42° to its shortest bond (to S)"}, "Sb11": {"isomer_shift_mm_per_s": -6.37, "quadrupole_coupling_mm_per_s": 8.44, "Vzz_1e21_V_per_m2": -19.2, "asymmetry": 0.15, "Vzz_axis": "at 25° to its shortest bond (to S)"}, "Sb12": {"isomer_shift_mm_per_s": -6.17, "quadrupole_coupling_mm_per_s": 6.54, "Vzz_1e21_V_per_m2": -14.9, "asymmetry": 0.06, "Vzz_axis": "at 18° to its shortest bond (to S)"}, "Sb13": {"isomer_shift_mm_per_s": -5.69, "quadrupole_coupling_mm_per_s": 7.02, "Vzz_1e21_V_per_m2": -16.0, "asymmetry": 0.17, "Vzz_axis": "along c"}, "Sb14": {"isomer_shift_mm_per_s": -6.48, "quadrupole_coupling_mm_per_s": 2.24, "Vzz_1e21_V_per_m2": -5.11, "asymmetry": 0.81, "Vzz_axis": "at 15° to its shortest bond (to S)"}, "Sb15": {"isomer_shift_mm_per_s": -6.25, "quadrupole_coupling_mm_per_s": 7.59, "Vzz_1e21_V_per_m2": -17.3, "asymmetry": 0.04, "Vzz_axis": "towards a neighbouring S"}, "Sb16": {"isomer_shift_mm_per_s": 1.9, "quadrupole_coupling_mm_per_s": -5.6, "Vzz_1e21_V_per_m2": 12.8, "asymmetry": 0.71, "Vzz_axis": "towards a neighbouring S"}, "Sb17": {"isomer_shift_mm_per_s": -6.6, "quadrupole_coupling_mm_per_s": 5.5, "Vzz_1e21_V_per_m2": -12.6, "asymmetry": 0.23, "Vzz_axis": "at 26° to its shortest bond (to S)"}}, "mean_isomer_shift_mm_per_s": -5.5}, "ground_state": {"method": "r²SCAN+rVV10", "program": "dft", "energy_above_hull_meV_per_atom": 68, "magnetic_order": "none"}, "notes_on_the_results": {"notes": ["By Löwdin's projections, Sb5's valence shell holds 1.86 s and 2.40 p electrons, of which the p orbital along the axis of Vzz holds 0.93 electrons, and the two across it 0.73 each on average; Sb6's valence shell holds 1.86 s and 2.40 p electrons, of which the p orbital along the axis of Vzz holds 0.93 electrons, and the two across it 0.74 each on average; Sb9's valence shell holds 1.84 s and 2.42 p electrons, of which the p orbital along the axis of Vzz holds 0.90 electrons, and the two across it 0.76 each on average. These counts move charge from anions to cations, so they compare only between sites with like neighbours, and to about 0.03 electron. In our tests an imbalance of under 0.2 electron followed the gradient poorly. In a few test crystals an s electron was worth about −19 mm/s of shift, and a p electron +1.", "The remaining notes are on the crystal's structure and ground state.", "The ground state's Fermi level lies about 0.2 eV below a gap of about 0.4 eV, with 1 hole between them for every 44 atoms."]}, "run_times": {"this_property": ["r²SCAN+rVV10 single point with electric field gradients, 2 runs (44 atoms): 2.4 min (60 k-points) and 4.3 min (108 k-points) on 16 vCPUs (AMD EPYC).", "r²SCAN+rVV10 single point (44 atoms, 90 k-points): 5.3 min on 16 vCPUs (AMD EPYC).", "Together these used 3.2 vCPU-hours."]}}